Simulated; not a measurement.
{"formula": "FeNi3Rh", "space_group": "Cmcm", "property": "plasma frequency and Fermi velocity", "method": {"name": "r²SCAN", "program": "The DFT code and BoltzTraP2 26.3.1", "known_error": "In our tests on 28 metals, its plasma frequencies missed the measured ones by 13% in the median and were mostly too high, most of all in the magnets Fe and FeSn, at 1.7 and 2.6 times the measured."}, "notes": ["BoltzTraP2 interpolated the bands from 7296 irreducible k-points. The sums over the Fermi surface are at 300 K, without spin–orbit coupling. The plasma frequency is Drude's, unscreened. All electrons are taken to have one mean free path λ, which isn't calculated. Correlations that make electrons heavier are left out.", "These are the figures of the magnetic order that is given, and can change much with that order.", "The remaining notes are on the crystal's structure and ground state.", "r²SCAN puts the magnetic metals Cr, Fe and Co too low in energy beside many of their compounds, so one that has been made can seem unstable, most of all where that element is among its competing phases.", "r²SCAN can give a metal moments that are too large, or that the real one lacks, and can choose the wrong order."], "caution": "The crystal's structure or ground state is in some doubt; see the notes after the results.", "structure": {"cell": {"a": 2.625, "b": 21.779, "c": 4.084}, "sites": [["Fe", "4c", 0, 0.13, 0.25], ["Ni", "4c", 0, 0.5338, 0.25], ["Ni", "4c", 0, 0.7352, 0.25], ["Ni", "4c", 0, 0.9389, 0.25], ["Rh", "4c", 0, 0.3357, 0.25]], "relaxed_in": "r²SCAN", "starting_structure": "a calculated one from the Alexandria database"}, "values": {"plasma_frequency_eV": 5.1, "rms_fermi_velocity_1e5_m_per_s": 3.61, "resistivity_times_mean_free_path_1e-16_ohm_m2": 8.96, "lowest_plasma_frequency_eV": 4.19, "highest_plasma_frequency_eV": 5.77, "resistivity_times_mean_free_path_along_best_axis_1e-16_ohm_m2": 6.49, "resistivity_times_mean_free_path_along_worst_axis_1e-16_ohm_m2": 16.9, "spin_polarisation_of_current_percent": 52}, "ground_state": {"method": "r²SCAN", "program": "dft", "energy_above_hull_meV_per_atom": 95, "magnetic_order": "ferromagnetic"}, "notes_on_the_results": {"notes": ["The plasma frequency is 5.77 eV along a, 5.22 along c and 4.19 along b, with a root mean square of 5.10.", "The resistivity times λ is 6.49 × 10⁻¹⁶ Ω m² along a, 8.21 along c and 16.9 along b, with a harmonic mean of 8.96.", "The mean plasma frequency is 4.46 eV for the majority spin and 2.49 eV for the minority spin, which add in squares. In these sums the two spins have 0.16 and 0.74 states per eV and atom, with root-mean-square velocities of 7.50 and 1.94 × 10⁵ m/s. With one relaxation time, the current's spin polarisation is 52%, in favour of the majority spin.", "The remaining notes are on the crystal's structure and ground state.", "The ground state leaves out spin–orbit coupling, which is strong on Rh, and can change or remove the moments, and with them the order and any gap."]}, "run_times": {"this_property": ["r²SCAN single point with band energies, 36 runs (10 atoms, 800 k-points, spin-polarised): from 22 s (bands at 341 k-points) to 96 s (bands at 365 k-points) on 16 vCPUs, summing to 32 min.", "BoltzTraP2, band interpolation and Boltzmann transport, 4 runs (10 atoms): from 25 s (27 bands, 890 irreducible k-points) to 62 s (27 bands, 2,389 irreducible k-points) on 4 vCPUs (AMD EPYC), summing to 2.4 min.", "BoltzTraP2, band interpolation and Boltzmann transport (10 atoms, 27 bands, 7,296 irreducible k-points): 3.4 min on 32 vCPUs (AMD EPYC).", "Together these used 11 vCPU-hours."]}}